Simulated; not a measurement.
{"formula": "Sc4CPSe2", "space_group": "P2/m", "property": "Bader charges", "method": {"name": "r²SCAN, with Bader's analysis of the density", "program": "our DFT code", "known_error": "In our tests on over 100 crystals, our DFT code's and VASP's mean charges of an element differed by 0.01 e in the median, and by about 0.3 e at most, in perchlorates, where our DFT code's match a calculation with all the electrons."}, "notes": ["Sites are numbered by element in the order of the structure's list, and are given only where an element's atoms differ by 0.05 e or more.", "A Bader charge is not an oxidation state: in a salt it's usually smaller, and in an alloy it also counts how the atoms share the space.", "Our own script averages the atoms' charges, and gives any maximum of the density on a bond between two like atoms of a non-metal or metalloid to those atoms.", "Electrons between the atoms, as in an electride, count as an atom's unless the density has a maximum there."], "structure": {"cell": {"a": 6.381, "b": 3.645, "c": 6.539, "beta": 108.75}, "sites": [["Sc", "2m", 0.2364, 0, 0.7867], ["Sc", "2n", 0.2166, 0.5, 0.2067], ["C", "1a", 0, 0, 0], ["P", "1e", 0.5, 0.5, 0], ["Se", "1f", 0, 0.5, 0.5], ["Se", "1g", 0.5, 0, 0.5]], "relaxed_in": "r²SCAN", "starting_structure": "a calculated one from the Alexandria database"}, "values": {"mean_charges_e": {"Sc": 1.71, "C": -2.23, "P": -1.85, "Se": -1.37}, "charges_of_unlike_sites_e": {"Se1": -1.4, "Se2": -1.34}, "mean_basin_volumes_Å3": {"Sc": 10.5, "C": 20.1, "P": 26.0, "Se": 28.0}}, "ground_state": {"method": "r²SCAN", "program": "our DFT code", "energy_above_hull_meV_per_atom": 34, "magnetic_order": "none"}, "run_times": {"this_property": ["Our DFT code, r²SCAN single point with Bader charges (8 atoms, 616 k-points): 10 s on 16 vCPUs (AMD EPYC)."]}}